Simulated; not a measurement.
{"formula": "Cu3(AsO4)2", "space_group": "P2_1/c", "property": "effective masses", "method": {"name": "r²SCAN without spin–orbit coupling or phonons, as the bare bands' conductivity masses, averaged over each edge's carriers at 300 K", "program": "The DFT code and BoltzTraP2 26.3.1"}, "notes": ["A carrier's mass is the harmonic mean over directions.", "The distance to the next band is the least at one k-point, among the states within 0.1 eV of the edge.", "The moments are held in their order, which a real crystal may have lost at 300 K. Another order, even of nearly the same energy, can halve or double a heavy mass.", "Values are capped at 50 mₑ. A heavier mass is only rough, and the interpolation's noise can make it far too light.", "The remaining notes are on the crystal's structure and ground state.", "A crystal with this formula and space group has been made, but this one began from another, predicted structure, and needn't have the same arrangement of atoms.", "r²SCAN can choose the wrong magnetic order, or give one to a crystal that really has none."], "caution": "Some of these results are doubtful; see the notes after them.", "structure": {"cell": {"a": 6.2, "b": 7.821, "c": 6.438, "beta": 109.94}, "sites": [["Cu", "2a", 0, 0, 0], ["Cu", "4e", 0.2687, 0.2373, 0.3912], ["As", "4e", 0.2573, 0.6153, 0.1459], ["O", "4e", 0.028, 0.7436, 0.5592], ["O", "4e", 0.2296, 0.01, 0.8547], ["O", "4e", 0.2493, 0.5038, 0.9216], ["O", "4e", 0.4983, 0.2287, 0.2518]], "relaxed_in": "r²SCAN", "starting_structure": "a calculated one from the Alexandria database"}, "values": {"electron_mass_mₑ": 16, "electron_masses_by_direction_mₑ": {"at 13° from a": 10, "along b": 14, "at 13° from the normal to the ab plane": "over 50"}, "electron_density_of_states_mass_mₑ": 15, "effective_density_of_conduction_states_at_300_K_per_cm3": 1.5e+21, "distance_to_the_next_conduction_band_of_its_spin_eV": 0.0, "hole_mass_mₑ": 11, "hole_masses_by_direction_mₑ": {"at 2° from the normal to the ab plane": 6.0, "at 2° from a": 10, "along b": "over 50"}, "hole_density_of_states_mass_mₑ": 9.3, "effective_density_of_valence_states_at_300_K_per_cm3": 7.1e+20, "distance_to_the_next_valence_band_of_its_spin_eV": 0.0}, "ground_state": {"method": "r²SCAN", "program": "dft", "energy_above_hull_meV_per_atom": 16, "magnetic_order": "antiferromagnetic"}, "notes_on_the_results": {"notes": ["Electrons: 9.99 mₑ at 13° from a, 13.5 along b and 65 at 13° from the normal to the ab plane, with a harmonic mean of 15.8. Their density-of-states mass, with all bands and valleys, is 15.3 mₑ. At the edge's own wavevector, the next band of its spin lies 0.03 eV higher. Among the states within 0.1 eV of the edge, that vertical distance falls to zero.", "Holes: 5.95 mₑ at 2° from the normal to the ab plane, 10.1 at 2° from a and 350 along b, with a harmonic mean of 11.1. Their density-of-states mass, with all bands and valleys, is 9.27 mₑ. At the edge's own wavevector, the next band of its spin lies 0.04 eV lower. Among the states within 0.1 eV of the edge, that vertical distance falls to zero.", "The gap of these bands, 1.37 eV, is well under HSE06's, 3.87, but HSE06 can overstate the gaps of such compounds, so either may be the nearer.", "The magnetic cell is twice as large as the crystal's primitive cell. That folds the bands, so the next band can be the same one, brought from another wavevector.", "The remaining notes are on the crystal's structure and ground state.", "The crystal lies 16 meV per atom above another structure of this formula, one from the Materials Project in space group P-1.", "Without a U, the gap in r²SCAN of a compound with moments on an open d shell can be several times too narrow."], "on_the_method": {"known_error": "We have no test on magnets or on bands as narrow as its electrons' and holes', whose masses depend strongly on the functional, and whose real carriers often hop as small polarons."}}, "run_times": {"this_property": ["r²SCAN single point with band energies, 10 runs (52 atoms, 72 k-points, spin-polarised): from 1.9 min (bands at 38 k-points) to 21 min (bands at 160 k-points) on 16 vCPUs (Intel Xeon), summing to 71 min.", "BoltzTraP2, band interpolation and Boltzmann transport (52 atoms, 32 bands, 429 irreducible k-points): 9 s on 4 vCPUs (AMD EPYC).", "Together these used 19 vCPU-hours."]}}